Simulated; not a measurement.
{"subject": "A step of wet etching: the Si–Ge bond of Si(GeH₃)(OH)F–GeH₃, attacked in water by water, with 3 further water molecules", "context": "The cluster is a free molecule that stands for one site of SiGe, with no lattice to hold it. The etchant is met in rinses and every aqueous bath. Clusters and etchants are crossed systematically, so this needn't be a workable etch, and one step's rate isn't a film's etch rate.", "cluster_smiles": "O[Si:1](F)([GeH3])[GeH3:2]", "etchant_smiles": "[OH2:3]", "numbered_atoms": "1 is the centre, 2 leaves it, and 3 or an atom like it attacks. Protons on N, O, S and halogens are free to move, so the names are of the starting forms.", "total_charge": 0, "method": {"search": "A learned potential (OrbMol-v2), with a correction for the solvent that we fitted to DFT, searched at random for the complexes, intermediates and saddles, with protons passing directly or by way of the other molecules. It kept only paths on which the named etchant breaks the named bond, though a water may bind the centre too, and which leave the cluster's other bonds whole. So an attack by another of the molecules, on another bond or on a capping group may be faster. Most of that search ran on a quicker network that we taught to copy the potential, which then refined the lowest. All structures are closed shells, so no path by way of radicals, or of the solid's own electrons and holes, was searched.", "structures_and_vibrations": "B3LYP-D4 in PySCF, in a C-PCM continuum of water with SMD's radii (but at least 2 Å for metals), then converged the lowest candidates, followed each saddle downhill to both its ends by relaxations in short steps, and gave the vibrations, by differences of its forces. Its basis is def2-SVP on H to F, and def2-TZVP on heavier atoms without the main groups' f functions, with diffuse functions on N, chalcogens and halogens. Every structure, vibration and energy here is from DFT or beyond. ", "energies": "Final energies are single points by PySCF, in the def2-TZVPD basis with density fitting, in SMD's continuum of water at 25 °C, with SMD18's radii for Br and I and at least 2 Å for each metal. Elements past Kr have def2's scalar-relativistic core potentials, and there is no other relativity, no spin–orbit coupling and no counterpoise correction. The second continuum is C-PCM, with 1.2 times the van der Waals radii (1.32 Å for H, and at least 2.4 Å for metals) and no surface tensions. The values in a vacuum are on the same structures. There most ions with two or more negative charges don't bind their last electrons, which only the basis holds in. CCSD(T) is a composite estimate of its basis limit in a vacuum, with ωB97M-V's solvation energy added: Hartree–Fock in quadruple zeta, MP2's correlation extrapolated from triple and quadruple zeta (both by PySCF), and Psi4's DLPNO-CCSD(T) less its local MP2 in triple zeta, with its normal cut-offs, but for a tight one on pairs and looser ones on triples. The bases are jun-cc-pV(n+d)Z for H, B to F and Al to Cl, cc-pwCVnZ for the d block, and aug-cc-pwCVnZ less its highest diffuse shell for the heavier p block, with core potentials from Cu on. The d block's outer cores and the heavier p block's d shells are correlated, and other cores are frozen. On 14 small reactions of ours, the local approximation was 0.014 eV (0.6% of their mean size) from canonical CCSD(T) on average, and at most 0.04 eV (3%), and bound every complex a little too weakly.", "charges_and_bond_orders": "Charges, Wiberg's bond orders (both in intrinsic atomic orbitals) and frontier levels are ωB97M-V's in SMD. Atoms are numbered by their lines in that point's own structure, and angles are in degrees.", "free_energies": "A free energy adds to each method's energy the zero-point and thermal terms of a rigid rotor and harmonic oscillator, with Grimme's free-rotor entropy for soft modes, at 1 mol/L. Each state is the lowest arrangement that was found for it, with no symmetry number or entropy of conformers, so values are for one bond. Changes of conformer and of hydrogen bonds, the moves of protons away from an intermediate's centre or within the reactants' and products' complexes, and a metal's uptake of water are all taken to be fast.", "barriers_and_rates": "The barrier is the largest rise in free energy along the path, from the separate reactants, their complex, or any intermediate that is reached before that rise's top. B3LYP-D4, with estimated thermal terms, judges which minima off the path are so reached. But where such a minimum seemed deep enough to raise the barrier, and its way in lay within about 30 kJ/mol of that top, ωB97M-V at 25 °C settles it for all methods. Every method's barrier is along the path that is lowest by ωB97M-V, which needn't be its own lowest. Rates are Eyring's, with no tunnelling or recrossing. The continuum is that of pure water at 25 °C at every temperature, which is a rough stand-in for a hot or concentrated bath, and its own entropy is counted in the energy. Bringing molecules together costs a gas's entropy here, so a barrier from the separate reactants probably grows too fast with temperature, by roughly 15 kJ/mol in 100 K, and these rates give no reliable activation energy."}, "known_errors": "These calculations missed their check against measurements, in every method. On 31 measured rates of molecules in water, ωB97M-V's barriers are 13 kJ/mol (17%) off on average, which is over a hundredfold in rate. It orders 49 of 53 clearly different pairs of molecules' rates rightly, but its differences are about as far off as the measured ones are large. Against 19 etch rates of Si, Ge and their compounds, each taken as one site's barrier, it's 27 kJ/mol (30%) off, and orders only 16 of 21 clear pairs rightly, so it doesn't predict selectivities. Its 22 activation energies are 30 kJ/mol (51%) too low on average. No molecule tested an oxidation, fluoride's attack on Si, or any bond of Si or Ge but Si–O, and nothing tested HfO₂, ZrO₂, a low-k film or any III–V compound but AlN. For bonds of Ge, ωB97M-V rightly makes SiGe slower than Si in TMAH, but with a barrier 40 kJ/mol (46%) too high. That of Ge in H₂O₂ is 57 (83%) too high, which wrongly makes it slower than Si there, though it really etches far faster. In our own tests, three new searches in place of the one, with an earlier and less thorough way of following them up, moved 102 barriers by 4 kJ/mol (6%) on average, 13 of them by over 10, and by at most 26. Converging and vibrating the structures again in a triple-zeta basis on every atom moved 21 smaller cases' barriers by 1.2 kJ/mol (1.4%) on average, and by at most 4. The forces leave out the grid's response. Adding it, on a finer grid, moved 34 structures' free energies by 0.3 kJ/mol on average (0.4% of a typical barrier), and by at most 3.", "separate_reactants": {"about": "The zero of every level is the cluster alone at 1 mol/L, and the etchant together with its waters at 13.8 mol/L, which is pure water's 55.3 shared among such clusters, each in the continuum.", "cluster": {"centre": "Si2", "centre's_charge": 1.18, "centre's_neighbours": [{"atoms": "Si2–Ge5", "group": "GeH₃, which leaves", "length_ang": 2.391, "bond_order": 0.94, "charge": 0.19}, {"atoms": "Si2–O1", "group": "OH", "length_ang": 1.651, "bond_order": 0.79, "charge": -0.9, "hydrogen_bonds_accepted": 0, "angle_from_the_leaving_atom": 107}, {"atoms": "Si2–F3", "group": "F", "length_ang": 1.643, "bond_order": 0.59, "charge": -0.6, "hydrogen_bonds_accepted": 0, "angle_from_the_leaving_atom": 107}, {"atoms": "Si2–Ge4", "group": "GeH₃", "length_ang": 2.397, "bond_order": 0.93, "charge": 0.17, "angle_from_the_leaving_atom": 117}], "highest_filled_eV": -9.222, "lowest_empty_eV": 0.92}, "etchant_with_its_waters": {"molecules": "4 H₂O", "highest_filled_eV": -11.552}}, "mechanism": "associative: the centre takes a new group, and the bond breaks afterwards", "lowest_path_found": [{"point": "the reactants' complex", "molecules": "Ge₂SiH₇OF + 4 H₂O", "free_energy_at_25_C_kJ_per_mol": {"ωB97M-V": 11.5, "PBE0-D3(BJ)": 6.7, "r²SCAN-D4": 6.6, "LC-ωPBE-D3(BJ)": 9.3, "ωB97M-V in C-PCM": 17.9}, "energy_without_thermal_terms_by_ωB97M-V_kJ_per_mol": -36.9, "centre": "Si2", "centre's_charge": 1.18, "centre's_neighbours": [{"atoms": "Si2–Ge5", "group": "GeH₃, which leaves", "length_ang": 2.395, "bond_order": 0.94, "charge": 0.18}, {"atoms": "Si2–O1", "group": "OH", "length_ang": 1.643, "bond_order": 0.8, "charge": -0.9, "hydrogen_bonds_accepted": 1, "angle_from_the_leaving_atom": 108}, {"atoms": "Si2–F3", "group": "F", "length_ang": 1.643, "bond_order": 0.59, "charge": -0.59, "hydrogen_bonds_accepted": 0, "angle_from_the_leaving_atom": 107}, {"atoms": "Si2–Ge4", "group": "GeH₃", "length_ang": 2.399, "bond_order": 0.93, "charge": 0.16, "angle_from_the_leaving_atom": 115}]}, {"point": "saddle 1", "what": "Between the two ends of its descents, Si2–O8 forms, H19 moves from O7 to O9 and H22 moves from O8 to O7.", "unstable_mode_per_cm": "364i", "that_mode_mostly_changes": ["O7–H19", "O9–H19"], "free_energy_at_25_C_kJ_per_mol": {"ωB97M-V": 60.0, "PBE0-D3(BJ)": 53.7, "r²SCAN-D4": 46.5, "LC-ωPBE-D3(BJ)": 57.2, "ωB97M-V in C-PCM": 66.3}, "energy_without_thermal_terms_by_ωB97M-V_kJ_per_mol": 10.1, "centre": "Si2", "centre's_charge": 1.23, "centre's_neighbours": [{"atoms": "Si2–Ge5", "group": "GeH₃, which leaves", "length_ang": 2.409, "bond_order": 0.88, "charge": 0.13}, {"atoms": "Si2–O1", "group": "OH", "length_ang": 1.711, "bond_order": 0.66, "charge": -0.87, "hydrogen_bonds_accepted": 1, "angle_from_the_leaving_atom": 121}, {"atoms": "Si2–F3", "group": "F", "length_ang": 1.79, "bond_order": 0.42, "charge": -0.67, "hydrogen_bonds_accepted": 0, "angle_from_the_leaving_atom": 87}, {"atoms": "Si2–Ge4", "group": "GeH₃", "length_ang": 2.406, "bond_order": 0.88, "charge": 0.12, "angle_from_the_leaving_atom": 121}, {"atoms": "Si2–O8", "group": "OH", "length_ang": 1.791, "bond_order": 0.53, "charge": -0.88, "hydrogen_bonds_accepted": 1, "angle_from_the_leaving_atom": 91}], "other_changing_bonds": [{"atoms": "O7–H19", "length_ang": 1.266, "bond_order": 0.37}, {"atoms": "O7–H22", "length_ang": 1.027, "bond_order": 0.66}, {"atoms": "O8–H22", "length_ang": 1.535, "bond_order": 0.18}, {"atoms": "O9–H19", "length_ang": 1.157, "bond_order": 0.47}]}, {"point": "intermediate 1", "what": "an adduct", "molecules": "Ge₂SiH₈O₂F⁻ + H₃O⁺ + 2 H₂O", "free_energy_at_25_C_kJ_per_mol": {"ωB97M-V": 59.0, "PBE0-D3(BJ)": 55.4, "r²SCAN-D4": 50.1, "LC-ωPBE-D3(BJ)": 58.4, "ωB97M-V in C-PCM": 65.0}, "energy_without_thermal_terms_by_ωB97M-V_kJ_per_mol": 3.3, "centre": "Si2", "centre's_charge": 1.23, "centre's_neighbours": [{"atoms": "Si2–Ge5", "group": "GeH₃, which leaves", "length_ang": 2.404, "bond_order": 0.88, "charge": 0.14}, {"atoms": "Si2–O1", "group": "OH", "length_ang": 1.725, "bond_order": 0.64, "charge": -0.85, "hydrogen_bonds_accepted": 1, "angle_from_the_leaving_atom": 118}, {"atoms": "Si2–F3", "group": "F", "length_ang": 1.789, "bond_order": 0.42, "charge": -0.67, "hydrogen_bonds_accepted": 0, "angle_from_the_leaving_atom": 87}, {"atoms": "Si2–Ge4", "group": "GeH₃", "length_ang": 2.408, "bond_order": 0.89, "charge": 0.13, "angle_from_the_leaving_atom": 124}, {"atoms": "Si2–O6", "group": "OH", "length_ang": 1.781, "bond_order": 0.55, "charge": -0.9, "hydrogen_bonds_accepted": 1, "angle_from_the_leaving_atom": 91}]}, {"point": "saddle 2", "what": "Between the two ends of its descents, Si2–Ge5 breaks.", "unstable_mode_per_cm": "94i", "that_mode_mostly_changes": ["Si2–Ge5"], "free_energy_at_25_C_kJ_per_mol": {"ωB97M-V": 69.5, "PBE0-D3(BJ)": 66.0, "r²SCAN-D4": 59.6, "LC-ωPBE-D3(BJ)": 84.4, "ωB97M-V in C-PCM": 78.4}, "energy_without_thermal_terms_by_ωB97M-V_kJ_per_mol": 15.7, "centre": "Si2", "centre's_charge": 1.48, "centre's_neighbours": [{"atoms": "Si2–Ge5", "group": "GeH₃, which leaves", "length_ang": 3.059, "bond_order": 0.32, "charge": -0.28}, {"atoms": "Si2–O1", "group": "OH", "length_ang": 1.671, "bond_order": 0.71, "charge": -0.87, "hydrogen_bonds_accepted": 1, "angle_from_the_leaving_atom": 83}, {"atoms": "Si2–F3", "group": "F", "length_ang": 1.659, "bond_order": 0.54, "charge": -0.62, "hydrogen_bonds_accepted": 0, "angle_from_the_leaving_atom": 175}, {"atoms": "Si2–Ge4", "group": "GeH₃", "length_ang": 2.375, "bond_order": 0.92, "charge": 0.18, "angle_from_the_leaving_atom": 83}, {"atoms": "Si2–O6", "group": "OH", "length_ang": 1.683, "bond_order": 0.69, "charge": -0.86, "hydrogen_bonds_accepted": 1, "angle_from_the_leaving_atom": 83}]}, {"point": "intermediate 2", "what": "an intermediate with the bond broken and a new group on the centre", "molecules": "GeSiH₅O₂F + GeH₃⁻ + H₃O⁺ + 2 H₂O", "free_energy_at_25_C_kJ_per_mol": {"ωB97M-V": 44.2, "PBE0-D3(BJ)": 42.9, "r²SCAN-D4": 32.9, "LC-ωPBE-D3(BJ)": 59.9, "ωB97M-V in C-PCM": 52.2}, "energy_without_thermal_terms_by_ωB97M-V_kJ_per_mol": 1.6, "centre": "Si2", "centre's_charge": 1.61, "centre's_neighbours": [{"atoms": "Si2–Ge5", "group": "GeH₃, which leaves", "length_ang": 4.442, "bond_order": 0, "charge": -0.29}, {"atoms": "Si2–O1", "group": "OH", "length_ang": 1.644, "bond_order": 0.76, "charge": -0.88, "hydrogen_bonds_accepted": 1, "angle_from_the_leaving_atom": 49}, {"atoms": "Si2–F3", "group": "F", "length_ang": 1.623, "bond_order": 0.61, "charge": -0.59, "hydrogen_bonds_accepted": 0, "angle_from_the_leaving_atom": 113}, {"atoms": "Si2–Ge4", "group": "GeH₃", "length_ang": 2.377, "bond_order": 0.91, "charge": 0.15, "angle_from_the_leaving_atom": 135}, {"atoms": "Si2–O8", "group": "OH", "length_ang": 1.631, "bond_order": 0.78, "charge": -0.92, "hydrogen_bonds_accepted": 0, "angle_from_the_leaving_atom": 64}]}, {"point": "saddle 3", "what": "Between the two ends of its descents, H21 moves from O8 to Ge5 and H22 moves from O9 to O8.", "unstable_mode_per_cm": "1024i", "that_mode_mostly_changes": ["O8–H21", "Ge5–H21"], "free_energy_at_25_C_kJ_per_mol": {"ωB97M-V": 50.1, "PBE0-D3(BJ)": 43.1, "r²SCAN-D4": 29.8, "LC-ωPBE-D3(BJ)": 60.6, "ωB97M-V in C-PCM": 53.2}, "energy_without_thermal_terms_by_ωB97M-V_kJ_per_mol": 18.4, "centre": "Si2", "centre's_charge": 1.61, "centre's_neighbours": [{"atoms": "Si2–Ge5", "group": "GeH₃, which leaves", "length_ang": 4.177, "bond_order": 0, "charge": -0.15}, {"atoms": "Si2–O1", "group": "OH", "length_ang": 1.657, "bond_order": 0.72, "charge": -0.88, "hydrogen_bonds_accepted": 1, "angle_from_the_leaving_atom": 125}, {"atoms": "Si2–F3", "group": "F", "length_ang": 1.632, "bond_order": 0.6, "charge": -0.59, "hydrogen_bonds_accepted": 0, "angle_from_the_leaving_atom": 124}, {"atoms": "Si2–Ge4", "group": "GeH₃", "length_ang": 2.38, "bond_order": 0.9, "charge": 0.14, "angle_from_the_leaving_atom": 75}, {"atoms": "Si2–O8", "group": "OH", "length_ang": 1.613, "bond_order": 0.84, "charge": -0.93, "hydrogen_bonds_accepted": 1, "angle_from_the_leaving_atom": 39}], "other_changing_bonds": [{"atoms": "Ge5–H21", "length_ang": 1.897, "bond_order": 0.49}, {"atoms": "O8–H21", "length_ang": 1.199, "bond_order": 0.42}, {"atoms": "O8–H22", "length_ang": 1.509, "bond_order": 0.19}, {"atoms": "O9–H22", "length_ang": 1.034, "bond_order": 0.64}]}, {"point": "the products' complex", "molecules": "GeSiH₅O₂F + GeH₄ + 3 H₂O", "free_energy_at_25_C_kJ_per_mol": {"ωB97M-V": -86.8, "PBE0-D3(BJ)": -73.1, "r²SCAN-D4": -84.5, "LC-ωPBE-D3(BJ)": -82.4, "ωB97M-V in C-PCM": -83.0}, "energy_without_thermal_terms_by_ωB97M-V_kJ_per_mol": -125.4, "centre": "Si2", "centre's_charge": 1.61, "centre's_neighbours": [{"atoms": "Si2–Ge5", "group": "GeH₄, which leaves", "length_ang": 4.208, "bond_order": 0, "charge": 0.39}, {"atoms": "Si2–O1", "group": "OH", "length_ang": 1.62, "bond_order": 0.83, "charge": -0.93, "hydrogen_bonds_accepted": 0}, {"atoms": "Si2–F3", "group": "F", "length_ang": 1.635, "bond_order": 0.59, "charge": -0.6, "hydrogen_bonds_accepted": 0}, {"atoms": "Si2–Ge4", "group": "GeH₃", "length_ang": 2.38, "bond_order": 0.91, "charge": 0.14}, {"atoms": "Si2–O6", "group": "OH", "length_ang": 1.635, "bond_order": 0.76, "charge": -0.9, "hydrogen_bonds_accepted": 1}], "imaginary_modes_counted_as_real_per_cm": ["40i"]}], "barrier": {"at_25_C_kJ_per_mol": {"ωB97M-V": 69.5, "PBE0-D3(BJ)": 66.0, "LC-ωPBE-D3(BJ)": 84.4}, "range_over_the_methods_kJ_per_mol": 24.8, "that_range_as_percent_of_ωB97M-V's_barrier": 36, "by_ωB97M-V_it_runs": "from the separate reactants to saddle 2", "its_parts_by_ωB97M-V_kJ_per_mol": {"energy_in_a_vacuum": 46.1, "the_continuum": -30.3, "zero_point_energy": 5.6, "thermal_enthalpy": -3.2, "minus_T_times_entropy": 51.4}, "the_same_rise_by_the_structures'_B3LYP-D4_kJ_per_mol": 78.6}, "rates": [{"celsius": 25, "barrier_by_ωB97M-V_kJ_per_mol": 69.5, "log10_of_the_rate_per_second_in_pure_water": {"ωB97M-V": 0.6, "PBE0-D3(BJ)": 1.2, "r²SCAN-D4": 2.4, "LC-ωPBE-D3(BJ)": -2.0, "ωB97M-V in C-PCM": -0.9}}, {"celsius": 80, "barrier_by_ωB97M-V_kJ_per_mol": 79.5, "log10_of_the_rate_per_second_in_pure_water": {"ωB97M-V": 1.1, "PBE0-D3(BJ)": 1.6, "r²SCAN-D4": 2.6, "LC-ωPBE-D3(BJ)": -1.1, "ωB97M-V in C-PCM": -0.2}}, {"celsius": 160, "barrier_by_ωB97M-V_kJ_per_mol": 94.1, "log10_of_the_rate_per_second_in_pure_water": {"ωB97M-V": 1.6, "PBE0-D3(BJ)": 2.0, "r²SCAN-D4": 2.8, "LC-ωPBE-D3(BJ)": -0.2, "ωB97M-V in C-PCM": 0.5}}], "net_reaction": {"about": "That bond's reaction with the neutral reagent, between separate molecules in the continuum with no explicit water, each at 1 mol/L but for water, which is pure. Against eight measured equilibria, ωB97M-V's net reactions are 28 kJ/mol (109%) too favourable for the four in which HF replaces a borate's OH, and 6 (47%) off on average for the rest.", "smiles": "O + O[Si](F)([GeH3])[GeH3] >> O[Si](O)(F)[GeH3] + [GeH4]", "free_energy_at_25_C_kJ_per_mol": {"ωB97M-V": -112.3, "PBE0-D3(BJ)": -96.6, "r²SCAN-D4": -110.6, "LC-ωPBE-D3(BJ)": -103.5, "CCSD(T)": -108.7, "ωB97M-V in C-PCM": -117.0}, "energy_without_thermal_terms_by_ωB97M-V_kJ_per_mol": -95.5}, "other_saddles_or_held_points": {"about": "These are the structures' own B3LYP-D4 energies, with no thermal terms, above the reactants' complex. None is on the paths above.", "list": [{"between": ["the reactants' complex", "an adduct"], "is_a_saddle": true, "energy_kJ_per_mol": 26.8, "changing_bonds_ang": ["Si–O 2.47"]}, {"between": ["intermediate 2", "an adduct"], "is_a_saddle": true, "energy_kJ_per_mol": 76.9, "changing_bonds_ang": ["Si–Ge 3.07", "O–H 1.04", "O–H 1.50"]}, {"between": ["the reactants' complex", "intermediate 2"], "is_a_saddle": true, "energy_kJ_per_mol": 87.2, "changing_bonds_ang": ["Si–Ge 3.08", "O–H 1.09", "O–H 1.03", "O–H 1.50", "O–H 1.38"]}]}, "starts_in_the_search": 8870, "series": ["Si(GeH₃)–GeH₃, with OH or F on the centre, in which what changes is the number of F groups on the centre", "Si(GeH₃)(OH)F–GeH₃ with each etchant"], "structures_ang": {"the separate cluster": ["O -0.733 1.894 -0.470", "Si 0.083 0.459 -0.514", "F 0.905 0.418 -1.935", "Ge -1.405 -1.421 -0.550", "Ge 1.706 0.531 1.242", "H -1.538 2.001 -1.001", "H -0.617 -2.720 -0.807", "H -2.462 -1.249 -1.660", "H -2.124 -1.539 0.808", "H 0.994 0.594 2.606", "H 2.611 1.770 1.087", "H 2.579 -0.737 1.195"], "the reactants' complex": ["O -1.596 -0.311 -0.248", "Si -0.837 -1.338 0.787", "F -1.829 -2.631 0.992", "Ge 1.207 -2.210 -0.115", "Ge -0.643 -0.257 2.915", "O 1.357 1.975 0.136", "O 1.505 0.928 -2.387", "O -0.868 -0.313 -2.755", "O -1.355 2.387 0.349", "H -1.576 1.448 0.156", "H 1.689 -3.389 0.754", "H 2.299 -1.124 -0.109", "H 1.012 -2.712 -1.560", "H -1.920 0.541 3.248", "H -0.399 -1.296 4.027", "H 0.553 0.715 2.885", "H 1.473 1.312 -1.473", "H 0.398 2.171 0.282", "H 1.638 1.686 -2.975", "H -0.678 -1.213 -3.063", "H -1.362 -0.347 -1.231", "H 0.020 0.131 -2.683", "H 1.578 1.315 0.811", "H -1.665 2.534 1.256"], "saddle 1": ["O -0.766 -1.706 0.305", "Si 0.765 -1.066 -0.108", "F 1.479 -2.031 1.219", "Ge 2.096 -2.318 -1.674", "Ge 1.646 0.876 1.013", "O -2.897 -0.186 0.939", "O -0.977 2.306 -1.121", "O 0.021 -0.038 -1.373", "O -1.939 2.179 1.098", "H -1.214 2.176 1.749", "H 1.540 -2.304 -3.123", "H 3.534 -1.745 -1.780", "H 2.276 -3.811 -1.292", "H 0.775 1.259 2.243", "H 3.065 0.627 1.585", "H 1.750 2.168 0.163", "H -2.343 1.233 1.109", "H -0.701 -2.386 0.994", "H -1.459 2.288 0.050", "H -0.242 2.941 -1.149", "H -0.463 -0.522 -2.061", "H -0.558 1.378 -1.248", "H -3.261 -0.549 1.761", "H -2.125 -0.769 0.704"], "intermediate 1": ["O 1.259 0.694 -0.909", "Si -0.161 -0.217 -1.272", "F -0.816 1.228 -2.100", "Ge -0.245 -1.348 -3.397", "Ge -2.028 -0.048 0.233", "O 0.468 -1.627 -0.385", "O 0.038 2.637 2.398", "O 1.819 0.940 1.590", "O 1.094 -1.419 2.178", "H 1.248 1.573 -1.321", "H 0.254 -0.470 -4.574", "H -1.697 -1.748 -3.768", "H 0.579 -2.662 -3.451", "H -2.011 -1.006 1.452", "H -3.377 -0.296 -0.489", "H -2.156 1.386 0.820", "H 1.136 1.609 1.947", "H 1.228 -2.062 -0.803", "H -0.810 2.348 2.019", "H -0.103 2.639 3.359", "H 1.653 0.878 0.578", "H 1.546 0.004 1.949", "H 0.796 -1.589 1.233", "H 0.285 -1.444 2.713"], "saddle 2": ["O 1.374 0.861 -0.725", "Si 1.073 0.635 0.903", "F 1.275 2.237 1.285", "Ge 2.680 -0.407 2.307", "Ge 0.516 -2.240 0.019", "O -0.551 0.603 1.341", "O -2.236 1.439 -0.546", "O -2.730 -0.855 -1.562", "O -0.467 2.450 -2.069", "H 1.399 0.049 -1.255", "H 3.631 -1.258 1.443", "H 3.532 0.589 3.137", "H 1.948 -1.346 3.286", "H -1.009 -2.582 -0.322", "H 0.841 -3.595 0.773", "H 1.109 -2.639 -1.400", "H -0.313 3.399 -1.934", "H -0.906 -0.298 1.417", "H -1.588 1.912 -1.204", "H -1.666 1.211 0.250", "H -2.119 -1.496 -1.142", "H -3.621 -1.191 -1.373", "H -2.481 0.528 -0.966", "H 0.308 1.994 -1.663"], "intermediate 2": ["O 0.521 0.844 -1.467", "Si 1.540 1.192 -0.225", "F 2.260 2.603 -0.575", "Ge 3.143 -0.556 -0.064", "Ge -2.891 1.377 -0.474", "O -0.183 -1.851 -1.591", "O -1.721 -1.423 0.429", "O 0.750 1.517 1.164", "O -0.080 -0.772 2.402", "H -0.360 1.283 -1.494", "H 2.490 -1.757 0.645", "H 3.621 -0.991 -1.460", "H 4.352 -0.084 0.764", "H -3.042 2.638 0.478", "H -4.173 1.655 -1.368", "H -1.854 2.077 -1.481", "H -0.670 -2.100 -2.392", "H -0.479 -0.740 3.287", "H -1.109 -1.221 1.203", "H -2.191 -0.494 0.169", "H 0.407 0.749 1.683", "H 0.684 -1.368 2.481", "H 0.110 -0.923 -1.737", "H -1.125 -1.656 -0.376"], "saddle 3": ["O 1.646 -0.163 1.947", "Si 1.633 0.915 0.689", "F 2.159 2.324 1.320", "Ge 3.129 0.321 -1.065", "Ge -0.783 0.617 -2.705", "O -0.627 -1.350 2.994", "O -3.237 -1.107 -0.437", "O 0.099 1.088 0.222", "O -1.952 0.171 1.409", "H 2.483 -0.352 2.401", "H 2.732 -1.047 -1.649", "H 3.081 1.374 -2.187", "H 4.571 0.231 -0.528", "H -1.247 1.795 -3.648", "H -2.074 -0.302 -2.840", "H 0.151 -0.163 -3.709", "H 0.250 -0.983 2.730", "H -1.539 -0.476 2.087", "H -2.459 -0.369 0.705", "H -2.824 -0.854 -1.288", "H -0.201 0.942 -0.930", "H -1.136 0.591 0.932", "H -0.725 -1.134 3.935", "H -3.132 -2.071 -0.386"], "the products' complex": ["O -0.083 -0.919 2.234", "Si 0.877 0.136 1.467", "F 1.474 1.165 2.588", "Ge 2.764 -0.939 0.494", "Ge -0.485 -1.206 -2.281", "O -0.007 1.046 0.434", "O 1.122 2.361 -1.565", "O -2.718 -0.678 2.307", "O -2.737 0.930 0.106", "H -0.698 -1.852 -0.903", "H 2.341 -2.219 -0.248", "H 3.456 0.007 -0.505", "H 3.779 -1.318 1.591", "H -1.555 -0.126 -2.516", "H 0.913 -0.570 -2.344", "H -0.602 -2.284 -3.375", "H 0.445 1.566 -0.292", "H -1.755 1.007 0.155", "H 1.417 1.677 -2.189", "H 1.931 2.840 -1.323", "H -3.036 -0.165 3.066", "H -1.079 -0.806 2.295", "H -2.901 0.443 -0.716", "H -2.863 -0.095 1.518"]}, "run_times": ["search by a learned potential (OrbMol-v2) plus a model of solvation (24 atoms): 541 s on 32 vCPUs (AMD EPYC).", "convergence of saddles, with the descents to their ends, by B3LYP-D4 in C-PCM water, in PySCF, 6 runs (24 atoms): 612 to 1,009 s each on 8 vCPUs (AMD EPYC, Intel Xeon).", "relaxation of the lowest candidates by B3LYP-D4 in C-PCM water, in PySCF, 4 runs (24 atoms): 375 to 1,211 s each on 8 vCPUs (AMD EPYC, Intel Xeon).", "vibrations by B3LYP-D4 in C-PCM water, in PySCF, 8 runs (12 to 24 atoms): 107 to 857 s each on 16 vCPUs (AMD EPYC, Intel Xeon).", "def2-TZVPD single points in PySCF, in four functionals in SMD water, and in ωB97M-V also in C-PCM and a vacuum, 14 runs (3 to 24 atoms): 18 to 992 s each on 4 vCPUs (AMD EPYC, Intel Xeon).", "search by a learned potential (OrbMol-v2) plus a model of solvation, 2 runs (12 atoms): 122 to 287 s each on 16 vCPUs (AMD EPYC).", "relaxation of the lowest candidates by B3LYP-D4 in C-PCM water, in PySCF, 5 runs (3 to 12 atoms): 17 to 159 s each on 4 vCPUs (AMD EPYC, Intel Xeon).", "vibrations by B3LYP-D4 in C-PCM water, in PySCF, 4 runs (3 to 12 atoms): 7 to 235 s each on 4 vCPUs (AMD EPYC, Intel Xeon).", "search by a learned potential (OrbMol-v2) plus a model of solvation, 3 runs (3 to 10 atoms): 10 to 236 s each on 4 vCPUs (AMD EPYC)."]}